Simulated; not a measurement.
{"formula": "GeSe2", "space_group": "Ibam", "property": "electric field gradients and quadrupole couplings", "method": {"name": "r²SCAN+rVV10", "program": "dft", "known_error": "In our tests on 74 crystals, 83 quadrupole couplings of various elements lay typically 10% from the measured ones, and within 25% four times in five, though small ones can be far off."}, "notes": ["The gradients are for atoms at rest. Vzz is the tensor's principal value of largest size. A coupling is the size of eQVzz/h, for the isotope's tabulated quadrupole moment Q (Stone, IAEA, INDC(NDS)-0833, 2021).", "The remaining notes are on the crystal's structure and ground state.", "The gap in r²SCAN+rVV10 is typically 20 to 30% too narrow, by our tests."], "caution": "The crystal's structure or ground state is in some doubt; see the notes after the results.", "structure": {"cell": {"a": 6.254, "b": 9.082, "c": 6.135}, "sites": [["Ge", "4a", 0, 0, 0.25], ["Se", "8j", 0.2165, 0.1319, 0]], "relaxed_in": "r²SCAN+rVV10", "starting_structure": "a calculated one from the Alexandria database"}, "values": {"sites": {"Ge": {"Vzz_1e21_V_per_m2": 1.42, "asymmetry": 0.43, "Vzz_axis": "along b", "isotope": "73Ge", "quadrupole_coupling_size_MHz": 6.74, "highest_NQR_line_MHz": 1.11}, "Se": {"Vzz_1e21_V_per_m2": -40.7, "asymmetry": 0.45}}}, "ground_state": {"method": "r²SCAN+rVV10", "program": "dft", "energy_above_hull_meV_per_atom": 40, "magnetic_order": "none"}, "notes_on_the_results": {"notes": ["By Löwdin's projections, Ge's p orbital along the axis of Vzz holds 0.76 electrons, and the two across it 0.73 each on average. These counts move charge from anions to cations, so they compare only between sites with like neighbours, and to about 0.03 electron. In our tests an imbalance of under 0.2 electron followed the gradient poorly.", "The remaining notes are on the crystal's structure and ground state.", "The crystal lies 40 meV per atom above another structure of this formula, one from the Materials Project in space group I-42d, whose strongest bonds, judged by their lengths, form a three-dimensional network."]}, "run_times": {"this_property": ["r²SCAN+rVV10 single point with electric field gradients (6 atoms, 6×6×6 k-mesh): 8 s on 4 vCPUs (AMD EPYC).", "r²SCAN+rVV10 single point (6 atoms, 6×6×6 k-mesh): 10 s on 4 vCPUs (AMD EPYC).", "Together these used 72 vCPU-seconds."]}}